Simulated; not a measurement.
{"formula": "C2H8Br3CuNO", "space_group": "P-1", "property": "lattice thermal conductivity", "of": {"temperature_K": 600}, "method": {"name": "the phonons' Boltzmann equation with three-phonon, four-phonon and isotope scattering but none by spins, and wave-like tunnelling between branches, on forces from r²SCAN+rVV10", "program": "The DFT code, phono3py 4.13 and FourPhonon 1.3, with our own scripts for the force constants", "known_error": "In our tests near 300 K, some in PBEsol, crystals that were too anharmonic for this method or had imaginary modes came out at 0.3 to 4 times the measured value."}, "notes": ["The crystal is taken as perfectly ordered, and any mixing of its elements on one kind of site, as in a solid solution, would usually lower the conductivity, and greatly if their masses differ widely.", "The forces are those of the antiferromagnetic state that was calculated, at 0 K. Heat that the spins carry is left out, and so is their scattering of phonons. That scattering would lower the lattice's part, above all where the spins are disordered. In our test at 300 K, MnF₂, MnO and MnTe, and NiO and Fe₂O₃ with a U, came out at 0.7 to 1.4 times their measured conductivities, but Cr₂O₃ at 3.4 times.", "An element's sites are numbered in the order in which the structure lists them.", "Wavevectors q are in the reciprocal axes of the conventional cell.", "The remaining notes are on the crystal's structure and ground state.", "r²SCAN binds monovalent Cu in halides too weakly against divalent Cu and the metal, by 0.3 to 0.5 eV for each Cu atom in our tests against measurement. So it makes the real CuCl, CuBr and CuI unstable, and halides with less Cu too stable.", "Without a U, the gap in r²SCAN+rVV10 of a compound with moments on an open d shell can be several times too narrow.", "r²SCAN+rVV10 can choose the wrong magnetic order, or give one to a crystal that really has none."], "caution": "Some of these results are doubtful; see the notes after them.", "values": {"conductivity_W_per_m_K": null}, "structure": {"cell": {"a": 6.387, "b": 8.044, "c": 8.728, "alpha": 67.7, "beta": 79.31, "gamma": 78.27}, "sites": [["N", "2i", 0.2257, 0.2517, 0.4934], ["H", "2i", 0.0557, 0.3572, 0.2072], ["H", "2i", 0.1072, 0.3211, 0.5538], ["H", "2i", 0.1337, 0.3703, 0.7833], ["H", "2i", 0.1648, 0.1483, 0.4828], ["H", "2i", 0.2086, 0.5367, 0.0912], ["H", "2i", 0.3487, 0.1929, 0.5674], ["H", "2i", 0.3808, 0.4761, 0.3472], ["H", "2i", 0.4383, 0.2926, 0.2724], ["Cu", "2i", 0.239, 0.9283, 0.1096], ["C", "2i", 0.1361, 0.4609, 0.216], ["C", "2i", 0.3117, 0.3739, 0.3271], ["O", "2i", 0.0144, 0.4202, 0.7158], ["Br", "2i", 0.1282, 0.9114, 0.8604], ["Br", "2i", 0.2789, 0.874, 0.3949], ["Br", "2i", 0.4185, 0.2493, 0.9419]], "relaxed_in": "r²SCAN+rVV10", "starting_structure": "a calculated one from the Materials Project"}, "ground_state": {"method": "r²SCAN+rVV10", "program": "dft", "energy_above_hull_meV_per_atom": 91, "magnetic_order": "antiferromagnetic"}, "notes_on_the_results": {"notes": ["The conductivity isn't settled, since at 600 K the calculated widths of its phonons are on average 80.0% of their frequencies, counting none as over 100%, and we trust this perturbation theory only up to 8%. Without four-phonon scattering, whose calculated rates are unsure once they are so high, the mean width would be 16.3%. The fitted force constants give no imaginary phonon.", "Much of the heat would pass by tunnelling between modes, which this method overestimates in a crystal of weakly bound layers, chains or molecules. The solution itself came to 3.65 W/(m K), as a mean over directions. That and the figures below may be far off, and count as no values. In our tests, crystals that were too anharmonic mostly came out at 0.4 to 0.9 times their measured conductivities, but CuI at 4 times. The force constants were fitted to the forces in 70 randomly displaced supercells, with Born charges found by perturbation theory with PBEsol+U, on the crystal as relaxed in that, with a U of 7 eV on Cu.", "By direction, the solution came to 3.58 W/(m K) along a, 4.51 along b and 3.64 along c, and its principal values are 2.60, 3.57 and 4.79. The lowest lies 27° from the normal to a and b. The lowest isn't settled, since much of it is tunnelling between modes, which this method overestimates across weakly bound layers or chains. The middle principal value, 3.57, may be too high, since 100% of it is tunnelling between modes, which this method overestimates across weakly bound chains or molecules.", "The heat capacity is 2.13 MJ/(m³ K). In displacements as large as classical thermal motion's, the cubic forces are 19% of the harmonic ones. The strongest bonds set that figure, which says little of a loosely held atom. Over all the modes, most of which carry little heat, the phonons' widths are on average 80.0% of their frequencies, and would be 16.3% without four-phonon scattering. Four-phonon collisions make 83% of the scattering of those that carry the heat.", "Half of the heat is carried by phonons below 22 cm⁻¹, and nine tenths below 118, in a spectrum that reaches 3528 and whose widest gap runs from 1659 to 2997. Half is carried by free paths of over 0.10 nm, in modes that hold 0.34% of the heat capacity. Half is carried by phonons that are faster than 1.4 km/s, and half by those that live longer than 0.09 ps. These medians follow whichever modes still carry the heat, so more scattering can raise them.", "By frequency, in steps of 25 cm⁻¹ from zero, the shares of the heat are 57, 9, 10, 12, 2, 1, 1, 0 and 2%, with 5% above 225. By branch, counted from the lowest at each wavevector, the first 6 carry 46, 16, 3, 1, 0 and 0%, and the other 90 together 33%.", "These are the 8 modes with the largest shares of the heat on this mesh of 175 wavevectors, each with its number of equivalent wavevectors, its frequency, speed and lifetime, and their joint share: branch 1 at q = (1/7, 1/5, 1/5), ×2, 17 cm⁻¹, 1.6 km/s, 1.4 ps, 21.2%; branch 1 at q = (0, 1/5, 1/5), ×2, 8 cm⁻¹, 1.0 km/s, 0.86 ps, 5.4%; branch 2 at q = (1/7, 0, 0), ×2, 15 cm⁻¹, 2.1 km/s, 0.13 ps, 2.9%; branch 1 at q = (1/7, 1/5, 0), ×2, 15 cm⁻¹, 1.2 km/s, 0.32 ps, 2.6%; branch 2 at q = (0, 1/5, 1/5), ×2, 13 cm⁻¹, 1.4 km/s, 0.22 ps, 2.5%; branch 2 at q = (0, 1/5, 2/5), ×2, 23 cm⁻¹, 1.9 km/s, 0.17 ps, 2.5%; branch 1 at q = (1/7, 0, 0), ×2, 12 cm⁻¹, 1.7 km/s, 0.14 ps, 2.2%; branch 1 at q = (1/7, −1/5, 1/5), ×2, 18 cm⁻¹, 1.6 km/s, 0.20 ps, 2.1%. The modes nearest Γ also stand for the longer waves that the mesh misses, so their shares, and those of the lowest frequencies, depend on the mesh. The four-phonon rates are sampled at random, so the lifetime and share of a mode that is scattered mostly that way can be far off.", "It would be 3% higher without four-phonon scattering, the same with one isotope of each element, and the same by relaxation times, which treat every collision as resisting the flow. Tunnelling between modes gives 100% of it, or 3.6 W/(m K), which is left out of the shares of the heat above. In grains of 100 nm, whose walls scatter every phonon, it is 3.65 W/(m K), or 100% as much. That includes 3.6 W/(m K) of tunnelling, which was calculated again with the walls' scattering added to the modes' widths. Of the heat in those grains, tunnelling aside, half is carried below 22 cm⁻¹ and nine tenths below 120, and the lowest three branches carry 65%. Tunnelling isn't calculated again for the mean values without four-phonon scattering and with one isotope of each element, but is held at 3.6 W/(m K).", "By the fitted force constants, the lowest optical mode at Γ is 37 cm⁻¹, with 49% of its kinetic energy on Br (23% on Br3 and 21% on Br2) and 32% on O; and the lowest mode of the waves that double the cell, at q = (0, 1/2, 1/2), is 16 cm⁻¹, with 63% of its kinetic energy on Br (23% on Br1 and 23% on Br3) and 19% on Cu. Under 40 cm⁻¹ the fit can be off by tens of cm⁻¹, and can hide a weak instability. A mode can be low because its atoms are heavy, so these shares needn't show which atom is held most loosely.", "At 600 K its phonons are strongly damped. Heat then also shifts their frequencies, which is left out, and can change the value by a third or more. The widths and the four-phonon share may be too high, and the conductivity too low, since the crystal has stiff bonds, with phonons up to 3528 cm⁻¹, and where such bonds swing, as in a molecular ion, this method can overstate four-phonon scattering. Hydrogen's zero-point motion is large, and its effect on the force constants is left out. In our test, r²SCAN gave LiH 1.5 times its measured conductivity, and NaH 3 times a pressed pellet's.", "In its harmonic spectrum, by frozen waves, a mode at Γ or on the zone's boundary is too soft, beside the calculation's noise, to be sure of its frequency or that it's real."]}, "run_times": {"this_property": ["Drawing of randomly displaced supercells: 16 s on 4 vCPUs (AMD EPYC).", "r²SCAN+rVV10 single point, 74 runs (spin-polarised): from 28 s (256 atoms, 2 k-points) to 5.8 min (320 atoms, 2×2×2 k-mesh) on 16 vCPUs, summing to 2.4 h.", "PBEsol+U single point, 3 runs (64 atoms, spin-polarised): from 12 s (12 k-points) to 67 s (4×4×4 k-mesh) on 16 vCPUs (Intel Xeon), summing to 99 s.", "PBEsol+U search for the lowest filling of the orbitals (64 atoms, 4 k-points, spin-polarised, light settings): 1.9 min on 4 vCPUs (Intel Xeon).", "PBEsol+U relaxation, 2 runs (64 atoms, spin-polarised): 71 s (48 k-points, 2 steps) and 3.5 min (36 k-points, 12 steps) on 16 vCPUs (Intel Xeon).", "PBEsol+U single point with band energies, 2 runs (64 atoms, 48 k-points, spin-polarised): 58 s (bands at 60 k-points) and 3.6 min (bands at 125 k-points) on 16 vCPUs.", "PBEsol+U DFPT permittivity and Born charges with their ground state (64 atoms, 48 k-points, 288-point k-mesh for the field's response in a reduced basis, spin-polarised): 28 min on 32 vCPUs (Intel Xeon).", "phono3py and FourPhonon, phonon Boltzmann transport with three-phonon scattering and randomly sampled four-phonon processes, after a fit of force constants to given forces (32 atoms, 175 three-phonon q-points): 27 min on 32 vCPUs (AMD EPYC).", "Together these used 71 vCPU-hours."]}}